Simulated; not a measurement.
{"formula": "DyMoO4Cl", "space_group": "C2/m", "property": "surface energy and band edges", "of": {"face": "(0 0 1)", "termination": "O, with Mo at 1.73 Å beneath it as cut"}, "method": {"name": "r²SCAN on a slab, with HSE06 for the band edges that are marked so", "program": "our DFT code", "known_error": "In our tests on ten faces, ionisation energies were on average 0.4 eV off in HSE06 and 0.8 in r²SCAN, and up to 1.1 and 1.7 too low (MgO), and seven faces' affinities 0.3 and 0.4 eV off on average, and up to 0.9 and 1.2; the surface energy is untested."}, "notes": ["The cut isn't flat, but goes round some atoms.", "The cut breaks 5.4 Dy–O (2.31 Å) bonds per nm², for the two new faces together.", "The band edges leave out the 4f levels of Dy, which may really lie in the gap and set the ionisation energy or the affinity.", "The slab is bare and stoichiometric. A learned potential (PET-OMat) chose its cut and starting positions, from which r²SCAN relaxed it, with its middle held. A reconstruction may have been missed.", "The remaining notes are on the crystal's structure and ground state.", "Dy is calculated as trivalent, with its 4f electrons held in the core, so their moment and levels are left out. Its PAW file is pslibrary's, regenerated with an added f projector that was set by agreement with VASP.", "The gap in r²SCAN is usually too narrow, but the 4f levels that are left out, above all Pr's and Tb's, can really lie inside a wide gap, and make the real one narrower still."], "values": {"surface_energy_J_per_m2": 0.35, "ionisation_energy_eV": 8.21, "electron_affinity_eV": 5.25, "ionisation_energy_hse06_eV": 8.78, "electron_affinity_hse06_eV": 4.98, "gap_at_face_eV": 2.95, "tensile_surface_stress_averaged_over_directions_N_per_m": 1.0, "outer_atoms_move_out_from_slab_middle_A": {"O": -0.09}}, "structure": {"cell": {"a": 10.223, "b": 7.224, "c": 6.82, "beta": 107.25}, "sites": [["Dy", "4i", 0.2229, 0, 0.1105], ["Mo", "4i", 0.3625, 0, 0.7315], ["O", "4i", 0.2953, 0, 0.4654], ["O", "4i", 0.4584, 0, 0.2007], ["O", "8j", 0.1997, 0.3106, 0.1529], ["Cl", "4i", 0.0092, 0, 0.7636]], "relaxed_in": "r²SCAN", "starting_structure": "a calculated one from the Materials Project", "slab": {"atoms": 42, "thickness_A": 19.5, "surface_cell": {"a": 6.26, "b": 6.26, "gamma": 109.5}}}, "ground_state": {"method": "r²SCAN", "program": "our DFT code", "energy_above_hull_meV_per_atom": 0, "magnetic_order_without_4f_moments": "none"}, "notes_on_the_results": {"notes": ["Another cut of this face gives 0.48 J/m²."]}, "run_times": {"this_property": ["The learned potential PET-OMat, first guess at the structure, which DFT may not use (14 atoms): 9 s on 4 vCPUs (AMD EPYC).", "The learned potential PET-OMat, screening and relaxations of candidate slabs, 3 runs (at most 128 atoms): from 2.1 min (1 face) to 9.2 min (13 faces) on 16 vCPUs (AMD EPYC), summing to 14 min.", "Our DFT code, r²SCAN relaxation in a fixed cell, 8 runs (9 k-points, cell with vacuum): from 14 s (28 atoms, 6 steps) to 38 s (42 atoms, 9 steps) on 16 vCPUs, summing to 3.3 min.", "Our DFT code, r²SCAN single point, 8 runs: from 11 s (14 atoms, 4×4×4 k-mesh) to 35 s (42 atoms, 4 k-points, cell with vacuum) on 4 vCPUs (AMD EPYC), summing to 2.7 min.", "Our DFT code, r²SCAN single point, 7 runs (cell with vacuum): from 9 s (28 atoms, 12 k-points) to 21 s (70 atoms, 9 k-points) on 16 vCPUs (AMD EPYC), summing to 1.8 min.", "Our DFT code, r²SCAN single point with band energies, 4 runs (cell with vacuum): from 24 s (42 atoms, 16 k-points, bands at 13 k-points) to 46 s (70 atoms, 9 k-points, bands at 16 k-points) on 16 vCPUs, summing to 2.2 min.", "Our DFT code, r²SCAN single point with band energies, 2 runs (14 atoms, bands at 1 k-point): 8 s (48 k-points) and 10 s (30 k-points) on 4 vCPUs.", "Our DFT code, HSE06 single point with band energies (14 atoms, 48 k-points, bands at 5 k-points): 65 s on 16 vCPUs (AMD EPYC).", "Our DFT code, HSE06 single point, 4 runs (4 k-points, cell with vacuum): from 3.5 min (28 atoms) to 10 min (42 atoms) on 16 vCPUs, summing to 23 min.", "Together these used 12 vCPU-hours.", "These runs were for 4 cuts of its faces together."]}}